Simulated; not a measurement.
{"material": "amorphous Al₀.₇Y₀.₃O₁.₅ on monolayer MoTe₂", "family": "amorphous insulators on monolayer channels", "design": {"channel": "MoTe2", "host": "Al", "guest": "Y", "share": 0.3, "nitrogen": 0}, "what": "band alignment of amorphous Al₀.₇Y₀.₃O₁.₅ and monolayer MoTe₂, as the mean of 14 stacks", "method": "A stack is periodic, with one perfect trigonal prismatic sheet of 12 formula units between the two faces of a film of the insulator. The film was melted and quenched alone by the learned potential PET-MAD, with every mass set to 25 u, and four hydrogens on each face, which extra anions balance (two H₂O in an oxide). Restraints kept it within 21 Å, the anions apart, and each hydrogen on an anion near its face. That potential, with D3's dispersion, laid the sheet on the film and set the stack's height. Then r²SCAN+rVV10 relaxed its atoms for up to about eight steps at Γ, and r²SCAN at one other k-point lined up the sheet and the film's middle by the potentials at their atoms. The insulator's edges are medians over 6 cells of the glass alone, which PET-MAD quenched and r²SCAN relaxed. They are from PBE0 with 1/ε∞ of exact exchange, in one snapshot of PET-MAD's zero-point and 300 K vibrations. The sheet is cut from the 2H crystal, as r²SCAN+rVV10 relaxes that. Its edges are the free sheet's in HSE06, each moved as spin–orbit coupling moves r²SCAN's. The code is our DFT code, but for the crystal, the spin–orbit shifts and the glass's ε∞, which are VASP's. VASP is version 6.6.1, in our patched build r9 for the channel, and our patched build r10 for the permittivity. Stacks and cells of the glass are tested by their structures, with limits of our own, and those that fail are left out of the means. A stack fails if its film flew apart in the melt, if its film is polarised, if it holds a molecule of N₂, or if it partly crystallised. A cell of the glass fails for either of the last two reasons, and also counts as partly crystallised if neighbouring cations' bond-order vectors q₆ overlap by over 0.5 on average. One with a bond between two anions is also run in r²SCAN on 2×2×2 k-points, and fails unless it has a gap of at least 0.5 eV there. Any that fail several tests are counted under only one. The method's own check against measurements was made without these tests. A film counts as polarised if its ions' formal charges, such as −2 for O, add up to a dipole of over 15 e Å, or if its potential varies by over 1 eV with depth. That potential is r²SCAN's at the atoms, less the bulk glass's, averaged over each of six layers 3 Å deep, and without the part that the two surfaces share in the median of this design's films. PET-MAD gives forces in two ways, as the gradient of its energy and by a quicker direct prediction, which needn't agree with it. The glass alone was quenched with the gradient. The stacks, and the glasses in the method's own check against measurements, were quenched with the direct forces. The optical permittivity is from r²SCAN in VASP.", "check_against_measurements": {"summary": "This method failed its check, against 20 barriers for holes by photoemission on MoS₂ and WS₂ of one or more layers. A change of insulator was 1.31 eV off (root mean square), where 0.5 was allowed and predicting no change gives 1.28. The values were 1.0 eV off, and the worst, one each of TiO₂ and ZnO, 2.5 eV. Three changes of channel on silica were 0.95 eV off, against 0.57. Six conduction edges by internal photoemission were from 0.4 eV too low to 1.4 eV too high. These figures are from before hydrogen was tethered to the anions in the melt. The channel's gap, which the barrier for electrons subtracts, is unchecked, as are the density, the permittivity and the bonds.", "properties": {}}, "caveats": ["A stack has a gap if r²SCAN gives it over 0.3 eV at its one k-point. The others are averaged in, and the mean is unsound if they are the majority.", "By our own rule, a cell is partly crystallised if its cations' strongest Bragg peak is over half a perfect crystal's. Glassy ones have 0.15 to 0.4 of it, and some lie between.", "The hybrid's gaps of these glasses can miss those of real films by about 2 eV either way. Silica's is 9.9 eV against a measured 8.9 (Afanas'ev and Stesmans, 2000).", "The quick quench leaves defects in some films, such as molecules of water, or silicon with under four anions."], "caution": "Some of these results are doubtful; see the notes after them.", "percent_of_stacks_with_a_gap": 100.0, "channel_gap_ev": 1.373, "values": {"electron_barrier_ev": 2.141, "hole_barrier_ev": 3.085, "insulator_gap_ev": 6.599, "density_g_cm3": 3.71, "optical_permittivity": 3.046}, "standard_errors_of_sampling": {"electron_barrier_ev": 0.103, "hole_barrier_ev": 0.107, "insulator_gap_ev": 0.047, "density_g_cm3": 0.049, "optical_permittivity": 0.028}, "standard_deviation_between_stacks_ev": 0.36, "with_the_glass_edges_from": {"r2scan": {"electron_barrier_ev": 1.411, "hole_barrier_ev": 1.575}, "hse06": {"electron_barrier_ev": 1.65, "hole_barrier_ev": 2.389}, "dielectric_dependent_pbe0_at_rest": {"electron_barrier_ev": 2.242, "hole_barrier_ev": 3.276}}, "tests_of_the_structures": {"stacks": {"calculated": 16, "passed": 14, "polarised": 2}, "cells_of_the_glass": {"calculated": 6, "passed": 6}}, "estimate_for_four_sheets": {"how": "No such stack was calculated. Four free sheets' edges are placed by the potentials at their outermost sheet's atoms, in the monolayer's line-up. They are from a 6×6 k-mesh, which can widen the gap by about 0.1 eV.", "electron_barrier_ev": 2.161, "hole_barrier_ev": 3.078, "channel_gap_ev": 1.36}, "definitions": "The barrier for holes is the channel's valence edge less the insulator's, and that for electrons is the insulator's conduction edge less the channel's. By our own rule, the glass's valence edge passes over one filled level for every 20 anions, which in oxides usually puts it 0.2 to 0.7 eV under the highest, and with nitrogen can put it further. Its conduction edge passes over up to as many empty levels that are spread over fewer than ten atoms.", "notes_on_the_results": {"caveats": ["The barriers rest on the dipoles of the film's faces, which the potential and the assumed amount of hydrogen set, and the standard errors leave that out. The potential feels no long-range field, and nothing keeps a film unpolarised. So a stack's barriers are for the film's middle, between faces whose own can differ by up to 1 eV in the stacks that count. An insulator that is grown on a sheet may meet it quite differently, and its screening of the sheet's gap isn't included."]}, "run_times": ["r²SCAN and HSE06 on the channel in our DFT code, 2 runs (3 to 12 atoms): 17 to 235 s each on 16 vCPUs (AMD EPYC, Intel Xeon).", "melt and quench of the film with PET-MAD, 16 runs (172 atoms): 1,478 to 4,420 s each on 4 vCPUs (AMD EPYC, Intel Xeon).", "relaxation of the sheet on the film with PET-MAD and D3, 16 runs (208 atoms): 349 to 1,325 s each on 4 vCPUs (AMD EPYC, Intel Xeon).", "r²SCAN+rVV10 relaxation of the stack in our DFT code, 16 runs (208 atoms): 93 to 242 s each on 16 vCPUs (AMD EPYC, Intel Xeon).", "melt, quench and vibrations of the glass with PET-MAD, on its energy's gradient, 6 runs (115 atoms): 2,266 to 3,329 s each on 4 vCPUs (AMD EPYC, Intel Xeon).", "r²SCAN relaxation of the glass in our DFT code, 6 runs (115 atoms): 130 to 375 s each on 16 vCPUs (Intel Xeon).", "levels of the glass in our DFT code, once with HSE06 and twice with dielectric-dependent PBE0, 6 runs (115 atoms): 246 to 623 s each on 16 vCPUs (Intel Xeon)."]}